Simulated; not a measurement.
{"formula": "CrH", "space_group": "P6_3/mmc", "property": "the elastic constants, and the bulk, shear and Young's moduli", "method": {"name": "small strains, starting from the crystal as relaxed in PBE+U (U = 2.8 eV on Cr)", "program": "our DFT code", "run_in": "PBE+U", "as_run": ["Our DFT code strained the relaxed crystal, in PBE+U."], "in_general": "The cell is strained slightly along each independent direction, its atoms are relaxed, and the elastic constants are read from the stresses, in the ground state's own method and magnetic order. The moduli are Hill's means for a dense polycrystal at 0 K. They say how a perfect crystal gives at first, and nothing of when it yields or breaks. Our DFT code, VASP or ABINIT gives the forces and stresses, and our own scripts fit the constants to them. Outside our DFT code they also relax the atoms, and they correct VASP's stress for its cutoff."}, "notes": ["Our DFT code strained the relaxed crystal, in PBE+U."], "values": {"bulk_modulus_in_GPa": 73, "shear_modulus_in_GPa": 47, "Young's_modulus_in_GPa": 117}, "structure": {"cell": {"a": 3.013, "c": 4.953}, "sites": [["Cr", "2c", "1/3", "2/3", 0.25], ["H", "2a", 0, 0, 0]], "relaxed_in": "PBE+U (U = 2.8 eV on Cr)", "starting_structure": "a calculated one from the Alexandria database"}, "notes_on_the_results": {"notes": ["Elastic constants in GPa (atoms relaxed under strains of about 2%, x along a and y in the plane of a and b, averaged over magnetic domains): C₁₁ = 152, C₁₂ = 48.5, C₁₃ = 33.0, C₃₃ = 131, C₄₄ = 40.2.", "A polycrystal, by Hill's mean: bulk modulus 73.3 GPa, shear modulus 47.3 GPa, Young's modulus 117 GPa, Poisson's ratio 0.23."]}, "run_times": {"this_calculation": ["Our DFT code, PBE+U relaxation in a fixed cell for the elastic constants, 7 runs (8 atoms, 4,186 k-points, spin-polarised, 3 steps): 55 to 84 s each on 16 vCPUs (AMD EPYC), summing to 7.4 min."]}}